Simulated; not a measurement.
{"formula": "PbC4N6", "space_group": "Pnma", "property": "refractive index and optical absorption", "method": {"name": "r²SCAN with spin–orbit coupling, by independent particles, with the shift that would give HSE06's gap without the coupling, and without excitons, local fields or phonons", "program": "dft", "known_error": "In our tests it missed 15 measured gaps of compounds of Tl, Pb or Bi by 0.4 eV on average, mostly too low, and eight refractive indices were 4% too high."}, "notes": ["Each transition is smeared by 0.1 eV, which limits how well an onset is placed.", "Local fields, which are strong in a molecule or a molecular ion, would lower the index most along its bonds, and can halve the birefringence.", "The remaining notes are on the crystal's structure and ground state.", "The gap in r²SCAN is typically 20 to 30% too narrow, by our tests.", "With spin–orbit coupling a gap in r²SCAN is usually too narrow, so it needn't be nearer the real one than the gap without."], "structure": {"cell": {"a": 13.624, "b": 3.956, "c": 12.115}, "sites": [["Pb", "4c", 0.2166, 0.25, 0.1183], ["C", "4c", 0.0165, 0.25, 0.887], ["C", "4c", 0.1543, 0.25, 0.4278], ["C", "4c", 0.1731, 0.25, 0.819], ["C", "4c", 0.4966, 0.25, 0.1381], ["N", "4c", 0.0912, 0.25, 0.3499], ["N", "4c", 0.1108, 0.25, 0.8981], ["N", "4c", 0.2199, 0.25, 0.491], ["N", "4c", 0.238, 0.25, 0.7551], ["N", "4c", 0.411, 0.25, 0.1382], ["N", "4c", 0.4306, 0.25, 0.6118]], "relaxed_in": "r²SCAN", "starting_structure": "a measured one from the Crystallography Open Database"}, "values": {"refractive_index_at_long_wavelengths": 1.97, "electronic_permittivity": 3.9, "refractive_index_at_589_nm": 2.04, "refractive_index_at_589_nm_by_polarisation": {"along a": 2.39, "along b": 1.72, "along c": 1.96}, "birefringence_at_long_wavelengths": 0.606, "birefringence_at_589_nm": 0.67, "abbe_number": 19, "onset_of_direct_absorption_at_1_per_μm_eV": 4.21, "onset_above_band_gap_eV": 0.0, "onset_of_direct_absorption_at_10_per_μm_eV": 4.43, "direct_absorption_at_589_nm_per_μm": 0, "efficiency_of_an_ideal_solar_cell_0.5_μm_thick_by_direct_absorption_percent": 0.0}, "ground_state": {"method": "r²SCAN", "program": "dft", "energy_above_hull_meV_per_atom": 301, "magnetic_order": "none"}, "notes_on_the_results": {"notes": ["Every transition is moved up by 0.70 eV, which without the coupling would make the least direct gap 4.78 eV, as in HSE06. The coupling narrows r²SCAN's least direct gap by 0.57 eV, to 3.51 eV, which the shift makes 4.21 eV. It narrows r²SCAN's band gap by 0.56 eV, and the same change turns the 4.77 eV in HSE06 into 4.21 eV.", "Some polarisation reaches 1 per μm at 4.21 eV, and at 4.30 eV all of them do, a spread of 0.09 eV. By axis, it is first reached at 4.21 eV along a, 4.30 eV along b and 4.21 eV along c.", "Up to 11 eV, the mean ε₂, smoothed by 0.1 eV, has peaks of 4.6 at 5.2 eV, 4.8 at 6.1 eV, 5.5 at 7.6 eV and 2.9 at 10.0 eV.", "Without the coupling, by the same functional and shift, absorption would reach 1 per μm at 4.78 eV, which is 0.01 eV above its band gap of 4.77 eV; the spread between polarisations would be 0.27 eV; the index at 589 nm would be 2.01; the Abbe number would be 21.9; a film's efficiency would be 0.0%."]}, "run_times": {"this_property": ["r²SCAN single point (44 atoms, 20 k-points): 27 s on 4 vCPUs (Intel Xeon).", "r²SCAN single point (44 atoms, 56 k-points): 9 s on 16 vCPUs (AMD EPYC).", "HSE06 single point with band energies (44 atoms, 10 k-points, bands at 7 k-points): 46 s on 32 vCPUs (Intel Xeon).", "r²SCAN+SOC single point with band energies (44 atoms, 20 k-points, with a search for the band edges over many further k-points): 74 s on 16 vCPUs (Intel Xeon).", "r²SCAN+SOC single point with independent-particle optics (44 atoms, 24 k-points, 648-point k-mesh for the optics, 514 bands): 36 min on 16 vCPUs (Intel Xeon).", "r²SCAN single point with independent-particle optics (44 atoms, 24 k-points, 648-point k-mesh for the optics, 257 bands): 4.7 min on 16 vCPUs (Intel Xeon).", "r²SCAN single point with independent-particle optics (44 atoms, 24 k-points, 257 bands, k·p interpolation between the k-points): 5.5 min on 4 vCPUs (Intel Xeon).", "Together these used 12 vCPU-hours."]}}